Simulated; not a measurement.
{"formula": "RhSnTe4", "space_group": "C2/m", "property": "electric field gradients and quadrupole couplings", "method": {"name": "r²SCAN+rVV10", "program": "dft", "known_error": "In our tests on 74 crystals, 83 quadrupole couplings of various elements lay typically 10% from the measured ones, and within 25% four times in five, though small ones can be far off."}, "notes": ["The gradients are for atoms at rest. Vzz is the tensor's principal value of largest size. A site's number counts its element's sites in the structure's order.", "Spin–orbit coupling is left out, which can move the gradients at and beside Sn and Te. In our tests it moved some heavy elements' by next to nothing, and Bi's in Bi₂Se₃ by over half."], "caution": "Some of these results are doubtful; see the notes after them.", "structure": {"cell": {"a": 12.271, "b": 3.95, "c": 7.148, "beta": 103.07}, "sites": [["Rh", "2a", 0, 0, 0], ["Sn", "2d", 0, 0.5, 0.5], ["Te", "4i", 0.1364, 0, 0.347], ["Te", "4i", 0.3789, 0, 0.1001]], "relaxed_in": "r²SCAN+rVV10", "starting_structure": "a calculated one from the Alexandria database"}, "values": {"sites": {"Rh": {"Vzz_1e21_V_per_m2": -2.03, "asymmetry": 0.7, "Vzz_axis": "at 54° to its shortest bond (to Te)"}, "Sn": {"Vzz_1e21_V_per_m2": -6.19, "asymmetry": 0.28}, "Te1": {"Vzz_1e21_V_per_m2": -8.93, "asymmetry": 0.25}, "Te2": {"Vzz_1e21_V_per_m2": 7.02, "asymmetry": 0.41}}}, "ground_state": {"method": "r²SCAN+rVV10", "program": "dft", "energy_above_hull_meV_per_atom": 50, "magnetic_order": "none"}, "notes_on_the_results": {"notes": ["By Löwdin's projections, Rh's d orbitals hold 8.34 electrons, and dxy + dx²−y² − (dxz + dyz)/2 − dz² is −0.05, with z along the axis of Vzz. These counts move charge from anions to cations, so they compare only between sites with like neighbours, and to about 0.03 electron. A positive imbalance makes Vzz more positive, but uneven p orbitals, which aren't counted, often outweigh it.", "At Sn, Te1 and Te2, a coarser mesh of k-points may change the gradient by up to a quarter, or by 0.04 × 10²¹ V/m² where it is small."]}, "run_times": {"this_property": ["r²SCAN+rVV10 single point with electric field gradients, 2 runs (6 atoms): 18 s (1,152 k-points) and 27 s (2,646 k-points) on 16 vCPUs (AMD EPYC).", "r²SCAN+rVV10 single point (6 atoms, 588 k-points): 16 s on 16 vCPUs (AMD EPYC).", "Together these used 16 vCPU-minutes."]}}